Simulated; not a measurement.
{"material": "amorphous La₀.₉Hf₀.₁O₀.₉₄N₀.₄ on 4H-SiC", "family": "amorphous insulators on GaN and silicon carbide", "design": {"channel": "4H-SiC", "host": "La", "guest": "Hf", "share": 0.1, "nitrogen": 0.3}, "what": "one periodic stack of amorphous La₀.₉Hf₀.₁O₀.₉₄N₀.₄ and 4H-SiC(0001), with two interfaces", "formula": "Hf4La35C120H24N19O44Si120", "method": "Quenched from the melt with the learned potential PET-MAD, and partly relaxed in r²SCAN with the channel's inner planes held. The barriers use this stack's line-up, HSE06 edges for the channel, and dielectric-dependent PBE0 edges for the vibrating glass. The channel is two mirrored halves, whose backs are capped with hydrogen and face each other across a gap.", "check_against_measurements": {"summary": "Barriers for holes were compared with 18 photoemission values from three groups, mostly of simple oxides on GaN. A change of insulator within one group's values was 0.63 eV off, against 1.03 eV for predicting no change, but among the metal oxides alone it was hardly better than predicting no change. Barriers for electrons failed the same check (1.6 eV off, no better than no change), and oxynitrides, the interface's own dipole and the other properties are unchecked.", "properties": {"barrier for holes": {"bar": "missed, with an error in a change of 0.63 eV, where 0.5 was allowed and predicting no change gives 1.03", "least_change_taken_as_resolved": "0.65 eV"}}, "failed": {"barrier for electrons": "an error in a change of 1.63 eV, against a bar of 0.50 and 1.60 for predicting no change"}}, "known_limit": "Against 12 measured cases on GaN and SiC, ten of this method's conduction edges were within about 0.8 eV, as often high as low. MgO's was about 3 eV too low, and that of an oxide of Al and Ti 1.5 eV too high. So a change in the barrier for electrons between insulators was no better than predicting none.", "caveats": ["By our own rule, a cell is partly crystallised if its cations' strongest Bragg peak is over half a perfect crystal's. Glassy ones have 0.15 to 0.4 of it, and some lie between.", "The hybrid's gaps of these glasses can miss those of real films by about 2 eV either way. Silica's is 9.9 eV against a measured 8.9 (Afanas'ev and Stesmans, 2000), and MgO's barriers on GaN are 2.3 eV for holes and 0.1 for electrons, against a measured 1.2 and 2.8 (Supardan and colleagues, 2019)."], "quench_ps": 13.8, "partly_crystallised": false, "strongest_bragg_peak_of_the_cations": 0.475, "barriers_ev": {"electrons": -0.408, "holes": 0.353}, "r2scan_gap_at_one_k_point_ev": 1.516, "largest_force_left_ev_angstrom": 0.227, "structure_from_learned_potential": {"lattice_angstrom": [[9.228, 5.328, 0.0], [-9.228, 5.328, 0.0], [0.0, 0.0, 48.668]], "sites_fractional": [["Si", 0.9987, 0.4922, 0.5634], ["Si", 0.1699, 0.8341, 0.5633], ["Si", 0.9968, 0.9982, 0.5647], ["Si", 0.1648, 0.3295, 0.5629], ["Si", 0.3313, 0.661, 0.5649], ["Si", 0.3326, 0.169, 0.5653], ["Si", 0.5095, 0.5021, 0.5659], ["Si", 0.6637, 0.8344, 0.5643], ["Si", 0.5005, 0.009, 0.5628], ["Si", 0.6713, 0.3348, 0.5575], ["Si", 0.8383, 0.6651, 0.5658], ["Si", 0.8284, 0.1636, 0.5619], ["C", 0.1661, 0.663, 0.5511], ["C", 0.333, 0.0034, 0.5502], ["C", 0.1652, 0.1641, 0.5508], ["C", 0.3364, 0.498, 0.5515], ["C", 0.496, 0.8344, 0.5516], ["C", 0.5009, 0.3335, 0.5505], ["C", 0.6706, 0.6692, 0.5515], ["C", 0.8313, 0.9979, 0.5505], ["C", 0.6666, 0.1659, 0.548], ["C", 0.8383, 0.5019, 0.5495], ["C", 0.0015, 0.8335, 0.5512], ["C", 0.9987, 0.329, 0.5495], ["Si", 0.1667, 0.6659, 0.5119], ["Si", 0.3329, 0.0008, 0.5116], ["Si", 0.1663, 0.1657, 0.5119], ["Si", 0.3344, 0.5, 0.5122], ["Si", 0.4988, 0.8331, 0.5121], ["Si", 0.4997, 0.3334, 0.5114], ["Si", 0.6674, 0.6673, 0.5124], ["Si", 0.8332, 0.9991, 0.5116], ["Si", 0.6664, 0.1662, 0.51], ["Si", 0.8345, 0.501, 0.5109], ["Si", 0.9999, 0.8335, 0.5122], ["Si", 0.0, 0.3326, 0.5112], ["C", 0.1667, 0.5, 0.4985], ["C", 0.3333, 0.8333, 0.4985], ["C", 0.1667, 1.0, 0.4985], ["C", 0.3333, 0.3333, 0.4985], ["C", 0.5, 0.6667, 0.4985], ["C", 0.5, 0.1667, 0.4985], ["C", 0.6667, 0.5, 0.4985], ["C", 0.8333, 0.8333, 0.4985], ["C", 0.6667, 1.0, 0.4985], ["C", 0.8333, 0.3333, 0.4985], ["C", 0.0, 0.6667, 0.4985], ["C", 0.0, 0.1667, 0.4985], ["Si", 0.1667, 0.5, 0.4596], ["Si", 0.3333, 0.8333, 0.4596], ["Si", 0.1667, 1.0, 0.4596], ["Si", 0.3333, 0.3333, 0.4596], ["Si", 0.5, 0.6667, 0.4596], ["Si", 0.5, 0.1667, 0.4596], ["Si", 0.6667, 0.5, 0.4596], ["Si", 0.8333, 0.8333, 0.4596], ["Si", 0.6667, 1.0, 0.4596], ["Si", 0.8333, 0.3333, 0.4596], ["Si", 0.0, 0.6667, 0.4596], ["Si", 0.0, 0.1667, 0.4596], ["C", 0.1667, 0.6667, 0.4467], ["C", 0.3333, 0.0, 0.4467], ["C", 0.1667, 0.1667, 0.4467], ["C", 0.3333, 0.5, 0.4467], ["C", 0.5, 0.8333, 0.4467], ["C", 0.5, 0.3333, 0.4467], ["C", 0.6667, 0.6667, 0.4467], ["C", 0.8333, 0.0, 0.4467], ["C", 0.6667, 0.1667, 0.4467], ["C", 0.8333, 0.5, 0.4467], ["C", 0.0, 0.8333, 0.4467], ["C", 0.0, 0.3333, 0.4467], ["Si", 0.1667, 0.6667, 0.4079], ["Si", 0.3333, 0.0, 0.4079], ["Si", 0.1667, 0.1667, 0.4079], ["Si", 0.3333, 0.5, 0.4079], ["Si", 0.5, 0.8333, 0.4079], ["Si", 0.5, 0.3333, 0.4079], ["Si", 0.6667, 0.6667, 0.4079], ["Si", 0.8333, 0.0, 0.4079], ["Si", 0.6667, 0.1667, 0.4079], ["Si", 0.8333, 0.5, 0.4079], ["Si", 0.0, 0.8333, 0.4079], ["Si", 0.0, 0.3333, 0.4079], ["C", 1.0, 0.5, 0.3951], ["C", 0.1667, 0.8333, 0.3951], ["C", 0.0, 0.0, 0.3951], ["C", 0.1667, 0.3333, 0.3951], ["C", 0.3333, 0.6667, 0.3951], ["C", 0.3333, 0.1667, 0.3951], ["C", 0.5, 0.5, 0.3951], ["C", 0.6667, 0.8333, 0.3951], ["C", 0.5, 1.0, 0.3951], ["C", 0.6667, 0.3333, 0.3951], ["C", 0.8333, 0.6667, 0.3951], ["C", 0.8333, 0.1667, 0.3951], ["Si", 1.0, 0.5, 0.3561], ["Si", 0.1667, 0.8333, 0.3561], ["Si", 0.0, 0.0, 0.3561], ["Si", 0.1667, 0.3333, 0.3561], ["Si", 0.3333, 0.6667, 0.3561], ["Si", 0.3333, 0.1667, 0.3561], ["Si", 0.5, 0.5, 0.3561], ["Si", 0.6667, 0.8333, 0.3561], ["Si", 0.5, 1.0, 0.3561], ["Si", 0.6667, 0.3333, 0.3561], ["Si", 0.8333, 0.6667, 0.3561], ["Si", 0.8333, 0.1667, 0.3561], ["C", 0.1667, 0.6667, 0.3432], ["C", 0.3333, 0.0, 0.3432], ["C", 0.1667, 0.1667, 0.3432], ["C", 0.3333, 0.5, 0.3432], ["C", 0.5, 0.8333, 0.3432], ["C", 0.5, 0.3333, 0.3432], ["C", 0.6667, 0.6667, 0.3432], ["C", 0.8333, 0.0, 0.3432], ["C", 0.6667, 0.1667, 0.3432], ["C", 0.8333, 0.5, 0.3432], ["C", 0.0, 0.8333, 0.3432], ["C", 0.0, 0.3333, 0.3432], ["H", 0.1667, 0.6667, 0.3212], ["H", 0.3333, 0.0, 0.3212], ["H", 0.1667, 0.1667, 0.3212], ["H", 0.3333, 0.5, 0.3212], ["H", 0.5, 0.8333, 0.3212], ["H", 0.5, 0.3333, 0.3212], ["H", 0.6667, 0.6667, 0.3212], ["H", 0.8333, 0.0, 0.3212], ["H", 0.6667, 0.1667, 0.3212], ["H", 0.8333, 0.5, 0.3212], ["H", 0.0, 0.8333, 0.3212], ["H", 0.0, 0.3333, 0.3212], ["Si", 0.006, 0.502, 0.9998], ["Si", 0.1718, 0.8364, 0.9978], ["Si", 0.0029, 0.024, 0.0018], ["Si", 0.1484, 0.3131, 0.0014], ["Si", 0.3334, 0.6651, 0.9996], ["Si", 0.3308, 0.1671, 0.9984], ["Si", 0.5025, 0.5008, 0.997], ["Si", 0.6661, 0.8373, 0.9986], ["Si", 0.5087, 0.0088, 0.999], ["Si", 0.6819, 0.3418, 0.9981], ["Si", 0.8371, 0.6767, 0.9979], ["Si", 0.8561, 0.17, 0.0032], ["C", 0.1693, 0.6704, 0.0124], ["C", 0.3376, 0.0029, 0.0116], ["C", 0.1739, 0.1688, 0.0158], ["C", 0.329, 0.4923, 0.0102], ["C", 0.4998, 0.8354, 0.0122], ["C", 0.5063, 0.3346, 0.0104], ["C", 0.6665, 0.6686, 0.0113], ["C", 0.8292, 0.9953, 0.0155], ["C", 0.6801, 0.1727, 0.0114], ["C", 0.8413, 0.5104, 0.0119], ["C", 0.0052, 0.8453, 0.0099], ["C", 0.0042, 0.3415, 0.0158], ["Si", 0.1673, 0.6678, 0.0514], ["Si", 0.3337, 0.0001, 0.0509], ["Si", 0.1682, 0.167, 0.0532], ["Si", 0.3324, 0.4979, 0.0508], ["Si", 0.4999, 0.8338, 0.0512], ["Si", 0.5013, 0.3339, 0.0504], ["Si", 0.6665, 0.6666, 0.0508], ["Si", 0.832, 0.9984, 0.0531], ["Si", 0.6691, 0.1677, 0.0513], ["Si", 0.8343, 0.502, 0.0511], ["Si", 0.001, 0.8358, 0.0508], ["Si", 0.0007, 0.335, 0.0533], ["C", 0.1667, 0.5, 0.0646], ["C", 0.3333, 0.8333, 0.0646], ["C", 0.1667, 1.0, 0.0646], ["C", 0.3333, 0.3333, 0.0646], ["C", 0.5, 0.6667, 0.0646], ["C", 0.5, 0.1667, 0.0646], ["C", 0.6667, 0.5, 0.0646], ["C", 0.8333, 0.8333, 0.0646], ["C", 0.6667, 1.0, 0.0646], ["C", 0.8333, 0.3333, 0.0646], ["C", 0.0, 0.6667, 0.0646], ["C", 0.0, 0.1667, 0.0646], ["Si", 0.1667, 0.5, 0.1035], ["Si", 0.3333, 0.8333, 0.1035], ["Si", 0.1667, 1.0, 0.1035], ["Si", 0.3333, 0.3333, 0.1035], ["Si", 0.5, 0.6667, 0.1035], ["Si", 0.5, 0.1667, 0.1035], ["Si", 0.6667, 0.5, 0.1035], ["Si", 0.8333, 0.8333, 0.1035], ["Si", 0.6667, 1.0, 0.1035], ["Si", 0.8333, 0.3333, 0.1035], ["Si", 0.0, 0.6667, 0.1035], ["Si", 0.0, 0.1667, 0.1035], ["C", 0.1667, 0.6667, 0.1164], ["C", 0.3333, 0.0, 0.1164], ["C", 0.1667, 0.1667, 0.1164], ["C", 0.3333, 0.5, 0.1164], ["C", 0.5, 0.8333, 0.1164], ["C", 0.5, 0.3333, 0.1164], ["C", 0.6667, 0.6667, 0.1164], ["C", 0.8333, 0.0, 0.1164], ["C", 0.6667, 0.1667, 0.1164], ["C", 0.8333, 0.5, 0.1164], ["C", 0.0, 0.8333, 0.1164], ["C", 0.0, 0.3333, 0.1164], ["Si", 0.1667, 0.6667, 0.1552], ["Si", 0.3333, 0.0, 0.1552], ["Si", 0.1667, 0.1667, 0.1552], ["Si", 0.3333, 0.5, 0.1552], ["Si", 0.5, 0.8333, 0.1552], ["Si", 0.5, 0.3333, 0.1552], ["Si", 0.6667, 0.6667, 0.1552], ["Si", 0.8333, 0.0, 0.1552], ["Si", 0.6667, 0.1667, 0.1552], ["Si", 0.8333, 0.5, 0.1552], ["Si", 0.0, 0.8333, 0.1552], ["Si", 0.0, 0.3333, 0.1552], ["C", 1.0, 0.5, 0.168], ["C", 0.1667, 0.8333, 0.168], ["C", 0.0, 0.0, 0.168], ["C", 0.1667, 0.3333, 0.168], ["C", 0.3333, 0.6667, 0.168], ["C", 0.3333, 0.1667, 0.168], ["C", 0.5, 0.5, 0.168], ["C", 0.6667, 0.8333, 0.168], ["C", 0.5, 1.0, 0.168], ["C", 0.6667, 0.3333, 0.168], ["C", 0.8333, 0.6667, 0.168], ["C", 0.8333, 0.1667, 0.168], ["Si", 1.0, 0.5, 0.2069], ["Si", 0.1667, 0.8333, 0.2069], ["Si", 0.0, 0.0, 0.2069], ["Si", 0.1667, 0.3333, 0.2069], ["Si", 0.3333, 0.6667, 0.2069], ["Si", 0.3333, 0.1667, 0.2069], ["Si", 0.5, 0.5, 0.2069], ["Si", 0.6667, 0.8333, 0.2069], ["Si", 0.5, 1.0, 0.2069], ["Si", 0.6667, 0.3333, 0.2069], ["Si", 0.8333, 0.6667, 0.2069], ["Si", 0.8333, 0.1667, 0.2069], ["C", 0.1667, 0.6667, 0.2199], ["C", 0.3333, 0.0, 0.2199], ["C", 0.1667, 0.1667, 0.2199], ["C", 0.3333, 0.5, 0.2199], ["C", 0.5, 0.8333, 0.2199], ["C", 0.5, 0.3333, 0.2199], ["C", 0.6667, 0.6667, 0.2199], ["C", 0.8333, 0.0, 0.2199], ["C", 0.6667, 0.1667, 0.2199], ["C", 0.8333, 0.5, 0.2199], ["C", 0.0, 0.8333, 0.2199], ["C", 0.0, 0.3333, 0.2199], ["H", 0.1667, 0.6667, 0.2419], ["H", 0.3333, 0.0, 0.2419], ["H", 0.1667, 0.1667, 0.2419], ["H", 0.3333, 0.5, 0.2419], ["H", 0.5, 0.8333, 0.2419], ["H", 0.5, 0.3333, 0.2419], ["H", 0.6667, 0.6667, 0.2419], ["H", 0.8333, 0.0, 0.2419], ["H", 0.6667, 0.1667, 0.2419], ["H", 0.8333, 0.5, 0.2419], ["H", 0.0, 0.8333, 0.2419], ["H", 0.0, 0.3333, 0.2419], ["O", 0.5983, 0.9003, 0.7834], ["La", 0.775, 0.4391, 0.6889], ["La", 0.9343, 0.8626, 0.8701], ["O", 0.349, 0.0322, 0.9115], ["La", 0.0278, 0.6461, 0.6279], ["Hf", 0.5057, 0.0974, 0.8832], ["N", 0.5723, 0.2096, 0.6672], ["La", 0.26, 0.4735, 0.8174], ["O", 0.1696, 0.8249, 0.9635], ["O", 0.7907, 0.6707, 0.8437], ["O", 0.9415, 0.8065, 0.6568], ["La", 0.9582, 0.2538, 0.6269], ["N", 0.678, 0.8601, 0.9638], ["N", 0.5423, 0.2707, 0.8608], ["O", 0.4915, 0.6327, 0.8421], ["O", 0.8025, 0.1594, 0.5947], ["O", 0.474, 0.171, 0.7907], ["O", 0.3011, 0.5204, 0.7169], ["N", 0.8523, 0.6542, 0.6002], ["N", 0.3422, 0.1834, 0.6005], ["La", 0.2248, 0.8017, 0.6989], ["O", 0.5089, 0.5087, 0.9627], ["O", 0.8361, 0.2194, 0.785], ["La", 0.3434, 0.1714, 0.8297], ["O", 0.3849, 0.3641, 0.9067], ["N", 0.8112, 0.2753, 0.7174], ["O", 0.1849, 0.8097, 0.7669], ["La", 0.2952, 0.481, 0.9304], ["O", 0.6431, 0.0563, 0.9044], ["Hf", 0.6881, 0.7196, 0.9347], ["O", 0.6512, 0.8398, 0.5977], ["O", 0.3281, 0.6492, 0.5991], ["Hf", 0.2469, 0.369, 0.7524], ["N", 0.8416, 0.908, 0.9139], ["O", 0.8442, 0.6904, 0.9638], ["O", 0.1873, 0.8399, 0.5967], ["N", 0.1895, 0.2258, 0.7857], ["N", 0.1068, 0.9554, 0.8308], ["La", 0.5713, 0.498, 0.8744], ["La", 0.1653, 0.0061, 0.6274], ["La", 0.8981, 0.7364, 0.7393], ["O", 0.1539, 0.3227, 0.5965], ["N", 0.4511, 0.9375, 0.8564], ["La", 0.3441, 0.4424, 0.6272], ["O", 0.8831, 0.1335, 0.6702], ["O", 0.5739, 0.8151, 0.6615], ["N", 0.0028, 0.1699, 0.9765], ["O", 0.3332, 0.6591, 0.9662], ["O", 0.522, 0.03, 0.9655], ["O", 0.9901, 0.9975, 0.5985], ["La", 0.3795, 0.2421, 0.6897], ["O", 0.0573, 0.786, 0.9], ["O", 0.784, 0.8749, 0.7182], ["La", 0.1297, 0.9811, 0.9358], ["O", 0.513, 0.045, 0.5959], ["La", 0.6506, 0.058, 0.6896], ["La", 0.0529, 0.3616, 0.6966], ["N", 0.8115, 0.9711, 0.8342], ["La", 0.5456, 0.6626, 0.7002], ["La", 0.4512, 0.8578, 0.6255], ["O", 0.7171, 0.556, 0.9141], ["La", 0.6147, 0.8554, 0.8725], ["La", 0.5031, 0.292, 0.9383], ["La", 0.7274, 0.7259, 0.6281], ["La", 0.9877, 0.9995, 0.6879], ["O", 0.1918, 0.6123, 0.9101], ["La", 0.8537, 0.063, 0.7528], ["O", 0.96, 0.4424, 0.6578], ["N", 0.5146, 0.6935, 0.9112], ["La", 0.2122, 0.7393, 0.8717], ["O", 0.6829, 0.5453, 0.7212], ["O", 0.1684, 0.4964, 0.7707], ["O", 0.014, 0.4814, 0.9669], ["O", 0.9903, 0.4686, 0.5966], ["O", 0.1435, 0.6153, 0.8311], ["N", 0.4579, 0.5493, 0.7765], ["N", 0.2951, 0.1612, 0.9642], ["La", 0.6405, 0.0875, 0.8114], ["O", 0.1676, 0.2512, 0.84], ["La", 0.0331, 0.7276, 0.8068], ["La", 0.9315, 0.4315, 0.7587], ["La", 0.6807, 0.7401, 0.807], ["La", 0.2289, 0.0533, 0.7584], ["La", 0.9411, 0.5809, 0.9337], ["La", 0.8039, 0.0727, 0.9392], ["O", 0.7059, 0.3543, 0.9647], ["O", 0.5181, 0.4906, 0.6647], ["O", 0.1928, 0.2122, 0.6582], ["La", 0.3802, 0.7377, 0.7605], ["O", 0.3826, 0.2898, 0.7368], ["O", 0.4574, 0.8538, 0.7175], ["Hf", 0.0214, 0.0758, 0.8153], ["O", 0.2528, 0.8327, 0.6522], ["N", 0.1939, 0.9949, 0.7091], ["N", 0.5299, 0.4983, 0.6008], ["N", 0.8331, 0.5799, 0.7763], ["La", 0.5729, 0.2867, 0.6168], ["O", 0.9387, 0.9237, 0.7786], ["La", 0.5765, 0.414, 0.7665], ["N", 0.0723, 0.2085, 0.7284], ["O", 0.9994, 0.6019, 0.7159], ["La", 0.4082, 0.8428, 0.936]]}, "structure_after_r2scan": {"lattice_angstrom": [[9.228, 5.328, 0.0], [-9.228, 5.328, 0.0], [0.0, 0.0, 48.668]], "sites_fractional": [["Si", 0.9976, 0.491, 0.5634], ["Si", 0.1675, 0.8319, 0.5633], ["Si", 0.9954, 0.9977, 0.5646], ["Si", 0.1625, 0.3282, 0.5629], ["Si", 0.3286, 0.6585, 0.5646], ["Si", 0.3295, 0.1658, 0.5653], ["Si", 0.5081, 0.5016, 0.5657], ["Si", 0.6622, 0.8338, 0.5643], ["Si", 0.4966, 0.0041, 0.5625], ["Si", 0.6676, 0.334, 0.5536], ["Si", 0.8359, 0.6659, 0.5656], ["Si", 0.8276, 0.1636, 0.562], ["C", 0.1639, 0.6617, 0.551], ["C", 0.3308, 0.0009, 0.5501], ["C", 0.1638, 0.1633, 0.5508], ["C", 0.3346, 0.4962, 0.5515], ["C", 0.4945, 0.8323, 0.5515], ["C", 0.4982, 0.332, 0.5504], ["C", 0.6688, 0.6688, 0.5514], ["C", 0.8298, 0.9979, 0.5506], ["C", 0.6641, 0.1648, 0.5483], ["C", 0.8356, 0.5005, 0.5499], ["C", 0.0001, 0.8329, 0.5511], ["C", 0.9971, 0.3283, 0.5495], ["Si", 0.1666, 0.6656, 0.512], ["Si", 0.332, 0.9999, 0.5116], ["Si", 0.1658, 0.1651, 0.512], ["Si", 0.3341, 0.4998, 0.5122], ["Si", 0.4981, 0.8324, 0.5121], ["Si", 0.4985, 0.3329, 0.5108], ["Si", 0.6672, 0.6677, 0.5124], ["Si", 0.8334, 0.9993, 0.5118], ["Si", 0.6661, 0.1655, 0.5098], ["Si", 0.8347, 0.5013, 0.5106], ["Si", 0.9997, 0.8337, 0.5122], ["Si", 0.0001, 0.3324, 0.5112], ["C", 0.1667, 0.5, 0.4985], ["C", 0.3333, 0.8333, 0.4985], ["C", 0.1667, 1.0, 0.4985], ["C", 0.3333, 0.3333, 0.4985], ["C", 0.5, 0.6667, 0.4985], ["C", 0.5, 0.1667, 0.4985], ["C", 0.6667, 0.5, 0.4985], ["C", 0.8333, 0.8333, 0.4985], ["C", 0.6667, 1.0, 0.4985], ["C", 0.8333, 0.3333, 0.4985], ["C", 0.0, 0.6667, 0.4985], ["C", 0.0, 0.1667, 0.4985], ["Si", 0.1667, 0.5, 0.4596], ["Si", 0.3333, 0.8333, 0.4596], ["Si", 0.1667, 1.0, 0.4596], ["Si", 0.3333, 0.3333, 0.4596], ["Si", 0.5, 0.6667, 0.4596], ["Si", 0.5, 0.1667, 0.4596], ["Si", 0.6667, 0.5, 0.4596], ["Si", 0.8333, 0.8333, 0.4596], ["Si", 0.6667, 1.0, 0.4596], ["Si", 0.8333, 0.3333, 0.4596], ["Si", 0.0, 0.6667, 0.4596], ["Si", 0.0, 0.1667, 0.4596], ["C", 0.1667, 0.6667, 0.4467], ["C", 0.3333, 0.0, 0.4467], ["C", 0.1667, 0.1667, 0.4467], ["C", 0.3333, 0.5, 0.4467], ["C", 0.5, 0.8333, 0.4467], ["C", 0.5, 0.3333, 0.4467], ["C", 0.6667, 0.6667, 0.4467], ["C", 0.8333, 0.0, 0.4467], ["C", 0.6667, 0.1667, 0.4467], ["C", 0.8333, 0.5, 0.4467], ["C", 0.0, 0.8333, 0.4467], ["C", 0.0, 0.3333, 0.4467], ["Si", 0.1667, 0.6667, 0.4079], ["Si", 0.3333, 0.0, 0.4079], ["Si", 0.1667, 0.1667, 0.4079], ["Si", 0.3333, 0.5, 0.4079], ["Si", 0.5, 0.8333, 0.4079], ["Si", 0.5, 0.3333, 0.4079], ["Si", 0.6667, 0.6667, 0.4079], ["Si", 0.8333, 0.0, 0.4079], ["Si", 0.6667, 0.1667, 0.4079], ["Si", 0.8333, 0.5, 0.4079], ["Si", 0.0, 0.8333, 0.4079], ["Si", 0.0, 0.3333, 0.4079], ["C", 1.0, 0.5, 0.3951], ["C", 0.1667, 0.8333, 0.3951], ["C", 0.0, 0.0, 0.3951], ["C", 0.1667, 0.3333, 0.3951], ["C", 0.3333, 0.6667, 0.3951], ["C", 0.3333, 0.1667, 0.3951], ["C", 0.5, 0.5, 0.3951], ["C", 0.6667, 0.8333, 0.3951], ["C", 0.5, 1.0, 0.3951], ["C", 0.6667, 0.3333, 0.3951], ["C", 0.8333, 0.6667, 0.3951], ["C", 0.8333, 0.1667, 0.3951], ["Si", 1.0, 0.5, 0.3561], ["Si", 0.1667, 0.8333, 0.3561], ["Si", 0.0, 0.0, 0.3561], ["Si", 0.1667, 0.3333, 0.3561], ["Si", 0.3333, 0.6667, 0.3561], ["Si", 0.3333, 0.1667, 0.3561], ["Si", 0.5, 0.5, 0.3561], ["Si", 0.6667, 0.8333, 0.3561], ["Si", 0.5, 1.0, 0.3561], ["Si", 0.6667, 0.3333, 0.3561], ["Si", 0.8333, 0.6667, 0.3561], ["Si", 0.8333, 0.1667, 0.3561], ["C", 0.1667, 0.6667, 0.3432], ["C", 0.3333, 0.0, 0.3432], ["C", 0.1667, 0.1667, 0.3432], ["C", 0.3333, 0.5, 0.3432], ["C", 0.5, 0.8333, 0.3432], ["C", 0.5, 0.3333, 0.3432], ["C", 0.6667, 0.6667, 0.3432], ["C", 0.8333, 0.0, 0.3432], ["C", 0.6667, 0.1667, 0.3432], ["C", 0.8333, 0.5, 0.3432], ["C", 0.0, 0.8333, 0.3432], ["C", 0.0, 0.3333, 0.3432], ["H", 0.1667, 0.6667, 0.3212], ["H", 0.3333, 0.0, 0.3212], ["H", 0.1667, 0.1667, 0.3212], ["H", 0.3333, 0.5, 0.3212], ["H", 0.5, 0.8333, 0.3212], ["H", 0.5, 0.3333, 0.3212], ["H", 0.6667, 0.6667, 0.3212], ["H", 0.8333, 0.0, 0.3212], ["H", 0.6667, 0.1667, 0.3212], ["H", 0.8333, 0.5, 0.3212], ["H", 0.0, 0.8333, 0.3212], ["H", 0.0, 0.3333, 0.3212], ["Si", 0.0054, 0.5004, 0.0002], ["Si", 0.1703, 0.8349, 0.9981], ["Si", 0.0022, 0.0232, 0.002], ["Si", 0.1474, 0.3127, 0.0018], ["Si", 0.3328, 0.6664, 0.0001], ["Si", 0.3277, 0.1652, 0.999], ["Si", 0.5028, 0.5019, 0.9973], ["Si", 0.6663, 0.8375, 0.9989], ["Si", 0.5069, 0.0078, 0.9994], ["Si", 0.6808, 0.3411, 0.998], ["Si", 0.836, 0.6753, 0.9978], ["Si", 0.8538, 0.1694, 0.0037], ["C", 0.1683, 0.6695, 0.0127], ["C", 0.336, 0.0017, 0.0118], ["C", 0.1724, 0.1685, 0.0162], ["C", 0.3292, 0.4934, 0.0102], ["C", 0.4999, 0.8357, 0.0124], ["C", 0.5048, 0.3342, 0.0103], ["C", 0.6668, 0.6687, 0.0115], ["C", 0.8288, 0.9953, 0.0155], ["C", 0.6781, 0.1722, 0.0115], ["C", 0.8403, 0.5091, 0.0118], ["C", 0.0041, 0.8438, 0.0099], ["C", 0.0031, 0.3401, 0.016], ["Si", 0.167, 0.6677, 0.0514], ["Si", 0.3334, 0.9997, 0.051], ["Si", 0.168, 0.1669, 0.0533], ["Si", 0.3318, 0.4974, 0.0508], ["Si", 0.4998, 0.8338, 0.0513], ["Si", 0.5011, 0.3336, 0.0504], ["Si", 0.6665, 0.6666, 0.0508], ["Si", 0.8317, 0.9982, 0.0531], ["Si", 0.6692, 0.1676, 0.0513], ["Si", 0.8342, 0.5019, 0.051], ["Si", 0.0008, 0.836, 0.0508], ["Si", 0.0005, 0.3349, 0.0534], ["C", 0.1667, 0.5, 0.0646], ["C", 0.3333, 0.8333, 0.0646], ["C", 0.1667, 1.0, 0.0646], ["C", 0.3333, 0.3333, 0.0646], ["C", 0.5, 0.6667, 0.0646], ["C", 0.5, 0.1667, 0.0646], ["C", 0.6667, 0.5, 0.0646], ["C", 0.8333, 0.8333, 0.0646], ["C", 0.6667, 1.0, 0.0646], ["C", 0.8333, 0.3333, 0.0646], ["C", 0.0, 0.6667, 0.0646], ["C", 0.0, 0.1667, 0.0646], ["Si", 0.1667, 0.5, 0.1035], ["Si", 0.3333, 0.8333, 0.1035], ["Si", 0.1667, 1.0, 0.1035], ["Si", 0.3333, 0.3333, 0.1035], ["Si", 0.5, 0.6667, 0.1035], ["Si", 0.5, 0.1667, 0.1035], ["Si", 0.6667, 0.5, 0.1035], ["Si", 0.8333, 0.8333, 0.1035], ["Si", 0.6667, 1.0, 0.1035], ["Si", 0.8333, 0.3333, 0.1035], ["Si", 0.0, 0.6667, 0.1035], ["Si", 0.0, 0.1667, 0.1035], ["C", 0.1667, 0.6667, 0.1164], ["C", 0.3333, 0.0, 0.1164], ["C", 0.1667, 0.1667, 0.1164], ["C", 0.3333, 0.5, 0.1164], ["C", 0.5, 0.8333, 0.1164], ["C", 0.5, 0.3333, 0.1164], ["C", 0.6667, 0.6667, 0.1164], ["C", 0.8333, 0.0, 0.1164], ["C", 0.6667, 0.1667, 0.1164], ["C", 0.8333, 0.5, 0.1164], ["C", 0.0, 0.8333, 0.1164], ["C", 0.0, 0.3333, 0.1164], ["Si", 0.1667, 0.6667, 0.1552], ["Si", 0.3333, 0.0, 0.1552], ["Si", 0.1667, 0.1667, 0.1552], ["Si", 0.3333, 0.5, 0.1552], ["Si", 0.5, 0.8333, 0.1552], ["Si", 0.5, 0.3333, 0.1552], ["Si", 0.6667, 0.6667, 0.1552], ["Si", 0.8333, 0.0, 0.1552], ["Si", 0.6667, 0.1667, 0.1552], ["Si", 0.8333, 0.5, 0.1552], ["Si", 0.0, 0.8333, 0.1552], ["Si", 0.0, 0.3333, 0.1552], ["C", 1.0, 0.5, 0.168], ["C", 0.1667, 0.8333, 0.168], ["C", 0.0, 0.0, 0.168], ["C", 0.1667, 0.3333, 0.168], ["C", 0.3333, 0.6667, 0.168], ["C", 0.3333, 0.1667, 0.168], ["C", 0.5, 0.5, 0.168], ["C", 0.6667, 0.8333, 0.168], ["C", 0.5, 1.0, 0.168], ["C", 0.6667, 0.3333, 0.168], ["C", 0.8333, 0.6667, 0.168], ["C", 0.8333, 0.1667, 0.168], ["Si", 1.0, 0.5, 0.2069], ["Si", 0.1667, 0.8333, 0.2069], ["Si", 0.0, 0.0, 0.2069], ["Si", 0.1667, 0.3333, 0.2069], ["Si", 0.3333, 0.6667, 0.2069], ["Si", 0.3333, 0.1667, 0.2069], ["Si", 0.5, 0.5, 0.2069], ["Si", 0.6667, 0.8333, 0.2069], ["Si", 0.5, 1.0, 0.2069], ["Si", 0.6667, 0.3333, 0.2069], ["Si", 0.8333, 0.6667, 0.2069], ["Si", 0.8333, 0.1667, 0.2069], ["C", 0.1667, 0.6667, 0.2199], ["C", 0.3333, 0.0, 0.2199], ["C", 0.1667, 0.1667, 0.2199], ["C", 0.3333, 0.5, 0.2199], ["C", 0.5, 0.8333, 0.2199], ["C", 0.5, 0.3333, 0.2199], ["C", 0.6667, 0.6667, 0.2199], ["C", 0.8333, 0.0, 0.2199], ["C", 0.6667, 0.1667, 0.2199], ["C", 0.8333, 0.5, 0.2199], ["C", 0.0, 0.8333, 0.2199], ["C", 0.0, 0.3333, 0.2199], ["H", 0.1667, 0.6667, 0.2419], ["H", 0.3333, 0.0, 0.2419], ["H", 0.1667, 0.1667, 0.2419], ["H", 0.3333, 0.5, 0.2419], ["H", 0.5, 0.8333, 0.2419], ["H", 0.5, 0.3333, 0.2419], ["H", 0.6667, 0.6667, 0.2419], ["H", 0.8333, 0.0, 0.2419], ["H", 0.6667, 0.1667, 0.2419], ["H", 0.8333, 0.5, 0.2419], ["H", 0.0, 0.8333, 0.2419], ["H", 0.0, 0.3333, 0.2419], ["O", 0.5569, 0.8701, 0.7826], ["La", 0.7421, 0.4345, 0.6873], ["La", 0.9139, 0.8216, 0.8731], ["O", 0.351, 0.0344, 0.9133], ["La", 0.0179, 0.6404, 0.6277], ["Hf", 0.4964, 0.0933, 0.8831], ["N", 0.5412, 0.1913, 0.6631], ["La", 0.2253, 0.4472, 0.8172], ["O", 0.1677, 0.8237, 0.9637], ["O", 0.7522, 0.6507, 0.8449], ["O", 0.9266, 0.7916, 0.6579], ["La", 0.9536, 0.2492, 0.6269], ["N", 0.6769, 0.8588, 0.964], ["N", 0.5131, 0.2561, 0.8599], ["O", 0.4505, 0.6079, 0.843], ["O", 0.7979, 0.1626, 0.5948], ["O", 0.4328, 0.1414, 0.7899], ["O", 0.2712, 0.508, 0.7191], ["N", 0.8493, 0.655, 0.6], ["N", 0.3417, 0.181, 0.6006], ["La", 0.1976, 0.7849, 0.6982], ["O", 0.5099, 0.5106, 0.963], ["O", 0.7924, 0.195, 0.7834], ["La", 0.3106, 0.1465, 0.8304], ["O", 0.3658, 0.3513, 0.9091], ["N", 0.7678, 0.2645, 0.7152], ["O", 0.147, 0.7813, 0.768], ["La", 0.2836, 0.4756, 0.9333], ["O", 0.6442, 0.0635, 0.9035], ["Hf", 0.6772, 0.7121, 0.9351], ["O", 0.6491, 0.8377, 0.5978], ["O", 0.3242, 0.6436, 0.5987], ["Hf", 0.2047, 0.3375, 0.7521], ["N", 0.831, 0.9008, 0.9131], ["O", 0.8403, 0.687, 0.9637], ["O", 0.1833, 0.836, 0.5968], ["N", 0.1455, 0.1906, 0.7846], ["N", 0.0726, 0.927, 0.8315], ["La", 0.5414, 0.4844, 0.8746], ["La", 0.1633, 0.0041, 0.627], ["La", 0.871, 0.7164, 0.7405], ["O", 0.1496, 0.3209, 0.5965], ["N", 0.4393, 0.9279, 0.8578], ["La", 0.3433, 0.4308, 0.6263], ["O", 0.8598, 0.1239, 0.6697], ["O", 0.5593, 0.7943, 0.6608], ["N", 0.0013, 0.1683, 0.977], ["O", 0.3323, 0.6643, 0.9667], ["O", 0.5205, 0.0283, 0.9659], ["O", 0.9899, 0.9987, 0.5984], ["La", 0.3531, 0.2262, 0.6899], ["O", 0.0614, 0.7737, 0.9003], ["O", 0.7615, 0.856, 0.7186], ["La", 0.1286, 0.9794, 0.9359], ["O", 0.5093, 0.0372, 0.5957], ["La", 0.6247, 0.049, 0.689], ["La", 0.017, 0.3532, 0.6966], ["N", 0.7752, 0.9565, 0.8321], ["La", 0.5218, 0.6498, 0.7002], ["La", 0.4414, 0.8465, 0.6251], ["O", 0.7164, 0.5649, 0.9116], ["La", 0.6186, 0.8612, 0.8734], ["La", 0.495, 0.287, 0.9397], ["La", 0.7192, 0.7202, 0.6281], ["La", 0.9641, 0.9882, 0.6878], ["O", 0.1549, 0.5709, 0.9108], ["La", 0.8205, 0.0342, 0.7543], ["O", 0.9303, 0.4284, 0.6566], ["N", 0.501, 0.6893, 0.9121], ["La", 0.2101, 0.7076, 0.8723], ["O", 0.6525, 0.5314, 0.722], ["O", 0.13, 0.4667, 0.7716], ["O", 0.0139, 0.4787, 0.9673], ["O", 0.9861, 0.4669, 0.5965], ["O", 0.1149, 0.5929, 0.8323], ["N", 0.4243, 0.525, 0.7787], ["N", 0.2879, 0.1567, 0.9649], ["La", 0.6007, 0.0585, 0.8105], ["O", 0.1361, 0.224, 0.8392], ["La", 0.996, 0.6973, 0.808], ["La", 0.8937, 0.4052, 0.7576], ["La", 0.6395, 0.7162, 0.8078], ["La", 0.2109, 0.0306, 0.7597], ["La", 0.9372, 0.5731, 0.9342], ["La", 0.8003, 0.0689, 0.9394], ["O", 0.7037, 0.3534, 0.9645], ["O", 0.5071, 0.4763, 0.6666], ["O", 0.1722, 0.1979, 0.6583], ["La", 0.3412, 0.7053, 0.7591], ["O", 0.3469, 0.2701, 0.7371], ["O", 0.431, 0.837, 0.7171], ["Hf", 0.9866, 0.046, 0.816], ["O", 0.2425, 0.8148, 0.6525], ["N", 0.1721, 0.9815, 0.709], ["N", 0.5302, 0.495, 0.6004], ["N", 0.7997, 0.5526, 0.7766], ["La", 0.5756, 0.2698, 0.6168], ["O", 0.8996, 0.8925, 0.7797], ["La", 0.5442, 0.3961, 0.7666], ["N", 0.029, 0.1951, 0.7278], ["O", 0.9687, 0.5834, 0.715], ["La", 0.4051, 0.8457, 0.9366]]}, "definitions": "The barrier for holes is the channel's valence edge less the insulator's, and that for electrons is the insulator's conduction edge less the channel's. By our own rule, the glass's valence edge passes over one filled level for every 20 anions, which in oxides usually puts it 0.2 to 0.7 eV under the highest, and with nitrogen can put it further. Its conduction edge passes over up to as many empty levels that are spread over fewer than ten atoms.", "run_times": ["r²SCAN and HSE06 on the channel's crystal (8 atoms): 8 s on 16 vCPUs (Intel Xeon).", "melt, quench and vibrations of the glass with PET-MAD, 6 runs (94 atoms): 1,644 to 1,760 s each on 4 vCPUs (AMD EPYC).", "r²SCAN relaxation of the glass in the DFT code, 6 runs (94 atoms): 402 to 1,306 s each on 16 vCPUs (AMD EPYC, Intel Xeon).", "levels of the glass in the DFT code, once with HSE06 and twice with dielectric-dependent PBE0, 6 runs (94 atoms): 404 to 981 s each on 16 vCPUs (AMD EPYC, Intel Xeon).", "melt and quench of the insulator on the channel with PET-MAD, 10 runs (270 atoms): 1,060 to 19,045 s each on 16 vCPUs (AMD EPYC).", "r²SCAN relaxation of the stack in the DFT code, 10 runs (366 atoms): 246 to 635 s each on 16 vCPUs (AMD EPYC, Intel Xeon)."]}